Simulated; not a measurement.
{"formula": "Sr4GeBi", "space_group": "C2/c", "property": "a calculation that gave no result", "of": {"calculation": "the spins' linear response", "settings": {"transition": "Curie", "functional": "r2SCAN"}}, "method": {"name": "the spins' linear response, for the crystal as relaxed in r²SCAN", "program": "dft"}, "caution": "The crystal's structure or ground state is in some doubt; see the notes after the results.", "structure": {"cell": {"a": 10.284, "b": 14.734, "c": 7.339, "beta": 122.61}, "sites": [["Sr", "8f", 0.1163, 0.1745, 0.0952], ["Sr", "8f", 0.2092, 0.4385, 0.2835], ["Ge", "4e", 0, 0.9984, 0.25], ["Bi", "4e", 0, 0.636, 0.25]], "relaxed_in": "r²SCAN", "starting_structure": "a calculated one from the Alexandria database"}, "ground_state": {"method": "r²SCAN", "program": "dft", "energy_above_hull_meV_per_atom": 86, "magnetic_order": "ferromagnetic", "kind_of_order_is_decided_in_this_method": false}, "notes_on_the_results": {"notes": ["The calculation in r²SCAN gave no ordering temperature. The response couldn't be completed, as happens where a moment dies on the finer mesh or the state is unstable, so there are no values.", "The remaining notes are on the crystal's structure and ground state.", "The magnetic order is undecided, since no order with opposed spins was tried. DFT often gives a metal weak moments that the real one lacks, so this one's may not be real."]}, "run_times": {"this_calculation": ["r²SCAN single point (12 atoms, 36 k-points, spin-polarised, light settings): 56 s on 4 vCPUs (Intel Xeon).", "r²SCAN single point with exchange couplings, stopped by an error (12 atoms, 224 k-points, spin-polarised): 2.5 min on 16 vCPUs (AMD EPYC).", "Together these used 43 vCPU-minutes."]}}